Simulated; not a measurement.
{"film": "Mo5Si3", "face": "Mo₅Si₃(110)", "precursor": "Mo((CH3)3CN)2(N(CH3)2)2", "co_reactants": ["SiCl4", "H2"], "about": "A calculated cycle of thermal atomic layer deposition (ALD), in growth on one face of the film itself, so it says nothing of nucleation on another material. Its values are calculated, and use a measurement only where they say so. The precursor and the process may never have been tried, and volatility wasn't calculated. * marks an adsorbed species, (g) a gas and (s) a solid. Formulas show which atoms are joined, and no multiple bonds.", "caveat": "In rev-vdW-DF2's tests of this slab with Cl, CO and an adatom, a finer k-mesh than the energies' moved an energy of adsorption by up to 0.01 eV (0.7%), a wider cell (where the site was the same) by 0.010 eV (0.5%), and more held layers by 0.11 eV (5.8%), where the percentages are of those energies' mean size.", "series": ["Thermal ALD on Mo₅Si₃(110) with SiCl4 and then H2, in which the metal's precursor changes", "Thermal ALD on Mo₅Si₃(110) from Mo((CH3)3CN)2(N(CH3)2)2, in which the co-reactant changes", "Thermal ALD from Mo((CH3)3CN)2(N(CH3)2)2 and SiCl4 and then H2, in which the film or its face changes"], "conditions": "Mo((CH3)3CN)2(N(CH3)2)2 at 10 Pa for 2 s, then SiCl4 at 100 Pa for 10 s, then H2 at 100 Pa for 10 s, each followed by 5 s in vacuum.", "method": {"slab": "The slab was cut from the crystal at rev-vdW-DF2's lattice (a = 9.661, c = 4.905 Å), and is 6.8 Å thick, with its lowest 39% of atoms held and Si outermost. In rev-vdW-DF2 it had the lowest surface energy of 18 endings of 3 low-index faces that aren't polar, each in its smallest cell, at chemical potentials midway between those of the film's equilibria with its two neighbouring solids.", "dft": "Plane-wave PAW DFT in our DFT code. Each adsorbed fragment and each step was calculated alone on a slab about 11 to 14 Å wide. Learned potentials proposed poses and paths, and rev-vdW-DF2 gave the structures and the adsorbates' harmonic vibrations. r²SCAN+rVV10, optB88-vdW and RPBE are single points on those. optB88-vdW is close kin to rev-vdW-DF2, so their agreement shows little. RPBE has no dispersion, and can leave a molecule unbound on those structures, which acts as a false barrier to its landing, so its kinetics means little for bulky precursors.", "network": "The steps were listed by rule: the loss of each ligand, the scissions of small fragments, chosen transfers of H and of ligands, and the ways to volatile products. A step outside that list may be faster. A metal complex or silane that any of our cycles doses is taken only in the pose in which it lands, even where a step makes it on the face. Some have a form that is lower by 0.2 to about 2 eV, so such a step can be far too slow. A larger ligand breaks down only by the one or two routes that a rough search with the learned potential PET-MAD found easiest, and takes H in one order. That choice matters: for one Ru precursor, adding other cycles' carbon fragments cut the growth 7 to 600 times, and the precursor's own deposition thousands of times.", "rates": "Harmonic transition-state theory, on the adsorbates' own modes less a saddle's lowest, with those under 50 cm⁻¹ raised to that, and ideal gases with their full entropy. There's no tunnelling, and equivalent paths count once. Diffusion and a molecule's landing in its adsorbed state are assumed to have no barrier. An atom joins or leaves a solid, with no barrier, as a bare adatom. On a flat face a lone one usually lies well above the solid, so the last ligand may leave more easily at a real step or island. A metal atom can also do so with one of the face's O, as at a kink, and in a further run with one halogen. Either can give etching, which may or may not be real. Where DFT's layers of a compound film's own elements, or of Al or Zn, gather into islands, atoms also pass straight between those and the solids, which can speed etching as well as growth, though a step's values are a lone adatom's. Other atoms first have to leave theirs.", "simulation": "Our own mean-field rate equations, with 15 sites a nm² and nothing fitted to measurements, ran from the clean face for up to 100 cycles. Residues can go on building up for thousands, so even a growth that isn't marked as still changing may later fall, or stop. By-products never return, one with a metal, Si or B but no C or H leaves no faster than its vapour pressure in that functional allows (where it isn't also a reactant, and the calculated solids and 100 Pa of O2 can make it up; RPBE's is often many powers of ten above the others', and can give false etching), and the face keeps its structure. In a cycle, residues stay on top and block the face, and a solid that their chemical potentials favour is only noted. The precursor was also run by itself, on the steps that all its cycles on this face share, and once more with its metal's carbides, nitrides, oxides and phosphides free to grow and one atomic layer of the film within reach. Any carbon of its own can also become graphite, with no barrier, in a third such run, and in no other. In those three its own O, and its N except on a nitride, are crowded as its other fragments are. No other solid has a surface of its own, so the model can miss the growth of an oxide that ends a real window. The cycles ended sooner only where they repeated exactly, or were very slow to integrate. Any others are marked as still changing if their deposit varied by over 5% plus 0.005 atoms a nm² in the last 30, unless they swing. A swing's mean can depend on the time steps. The metal and each calculated compound of the film's two elements can grow, with no barrier to nucleation or to mixing, though a bare metal atom reaches a compound only through its pure solid, and one atomic layer of the earlier film can react in each cycle, or in the whole of a reactant's run by itself. Many windows rest on that depth. Si or B that nothing takes up stays adsorbed, so its dose limits itself by assumption. Bare foreign adatoms that are under 1e-20 a site name no solid, unless the face also holds islands of them, or bare carbon chains.", "crowding": "A fragment's binding weakens as in DFT's layers of it, or of one with the same two or more atoms other than H, and steeply beyond the densest, which a small cell can make too sharp for a large ligand. Any other, and NH3, is raised by the layer's spreading pressure times its van der Waals footprint, and if it's volatile by at most its binding. Any attraction in DFT's layers is left out, unless single atoms gather into islands. A gas with a calculated vapour pressure counts as volatile above 1e-4 Pa, a sharp switch that can itself start or stop the growth. Only this cycle's own layers lend their curves, so another cycle on this face may crowd the same fragment differently. A molecule that may lie on top of the layer takes almost no room, so one that evaporates slowly can pile up past a layer. A metal complex's saddle is raised as its reactants are, and any other by the mean of its two sides. There are no hydrogen bonds between unlike species, so NH3 and H2O are hindered too much. In 5678 of our rev-vdW-DF2 calculations of a fragment or a saddle in a layer of another, made after this rule was chosen, the mean rise was 0.52 eV, and 0.80 eV by this rule, whose mean error was 0.50 eV (77% of the rises' mean size). 40% of those layers were of O, CO, Cl or F, and 75% on pure metals. A full layer can jam, since a step's products need their whole size in it, which can give a false lack of growth. Growth can be very sensitive to those sizes: making one residue 7% smaller cut one cycle's a hundredfold, and giving fragments that differ only in H their own sizes, in place of one, moved some onsets by over 200 K, in several functionals alike. The model also assumes that H crowds only H, that bare metal atoms crowd only each other, that a co-reactant's own O, N, halogen, Si, B, Al or Zn species crowd only each other (but for O beside a halide or oxide precursor), and that all the rest crowd each other. In DFT's layers those groups do crowd each other. The assumption stands in for a real layer's defects and for reactions on top of it, so the groups' amounts can add up to more than a real face holds. One further run has a single group. Where a layer was calculated in two cells, and its lone fragment binds more strongly in the wider one than in the narrower, that gain is left out, as is any smaller repulsion."}, "checks_against_measurements": ["This model missed our pass mark against published processes (70% of each outcome right, and temperatures within 50 K, better than guessing their median and 75% in order). So did an earlier version, whose cases guided its changes. It ran at its own doses, on flat faces, and is fitted to no case, but wasn't built blind to any. Growth counted, self-limited or not, at any temperature that the paper tried, unless one foreign solid stayed favoured. The figures are rev-vdW-DF2's. Its new cases are too few for a pass. Of 6 processes that grew the metal, it grew it in 3, but all of those are just old cases with one more dose. In 6 that grew an oxide or a nitride, it grew no metal, but nothing else either. For 7 precursors, its temperatures of decomposition were a mean 219 K from the published ones (42% of the absolute temperature; +162 K with its sign), or 120 K (23%; +40 K) if their carbon can become graphite, against 85 K for guessing their median. Many of the published ones are only upper bounds, and one is disputed. On the old cases, which are no test of the changes, it grew the metal in 19 of the 24 that did (RPBE in 4, and rev-vdW-DF2 in 2 if every adsorbate crowds every other), and wrongly in 3 of the 11 that didn't. It was off by 78 K (16%; +58 K) in 18 lowest reported temperatures of growth, against 47 K for guessing, and by 267 K (50%; +255 K) in 8 of decomposition, or 126 K (24%; +37 K) with graphite, against 86 K. Temperatures outside 50 to 650 °C count as those ends, and without graphite 9 of the 15 precursors didn't decompose below 650 °C. Most of the processes that grew the metal burn the ligands of Ru, Rh or Ir, and none confirms the model's growth from a chloride, or of a silicide or an aluminide.", "The model also missed our pass mark on published processes for Co, Cu, Ni, Pt, W and four nitrides, with no silicide or aluminide among them. They were listed beforehand, but the model was then changed after runs on closely related cycles, and a few weren't calculated. In rev-vdW-DF2 it grew the metal in 13 of 15 that did (7 if every adsorbate crowds every other, and 4 in RPBE), though two of those were only a Cu precursor's own decomposition. The count stayed at 13 until more of nitrogen's steps were added, which made it 14, but that came after these results had been seen, so the gain is no test. It grew the metal in just 2 of 12 more that had been set aside as poorer tests. It grew a conducting nitride in 2 of 10 that did, and only from 450 °C. Of 28 that gave an oxide, another nitride or nothing, it wrongly grew the conductor in 11 (4 with that crowding), and nothing in 14. With O₂ or O₃ as the only co-reactant, all 12 processes of Co, Cu, Ni and W really gave oxides, but it gave the metal in 7. It was off by a mean 122 K (23% of the absolute temperature; +89 K with its sign) in 11 lowest reported temperatures of growth, most of all on the nitrides, against 79 K for guessing their median. In 11 temperatures of decomposition, many only bounds and none on Cu or Ni, it was off by 264 K (51%; +264 K), or 135 K (26%; +84 K) with graphite, against 66 K. Those figures count as 650 °C the 2 that didn't grow below that, and the 7 that didn't decompose (1 with graphite).", "Against the tabulated enthalpies of 26 whole reactions of 12 precursors (halides, carbonyls and RuO₄), for each molecule of precursor, the mean absolute error was 1.57 eV (47% of the mean size) in rev-vdW-DF2, 1.59 (47%) in r²SCAN+rVV10, 1.94 (57%) in optB88-vdW and 1.76 (52%) in RPBE. Every one was too far uphill in every method, so the methods' spread doesn't show this error. VASP repeated three of them in all but RPBE, and was a further 0.05 to 0.36 eV uphill (2% to 13% of the error). In rev-vdW-DF2, 93 differences between them of over 0.3 eV (5.1 on average) were 15% off, and 95% had the right sign. So rev-vdW-DF2 missed our pass mark (0.5 eV and 15%). For 3 that burn two precursors' ligands, the mean absolute error was 5.53 eV (8.9% of the mean size) in rev-vdW-DF2, 4.46 (7.1%) in r²SCAN+rVV10, 5.67 (9.1%) in optB88-vdW and 4.88 (7.8%) in RPBE. So rev-vdW-DF2 missed our pass mark (the same).", "Against 15 barriers of small molecules on Ru, Rh, Ir and NiAl, derived from measurements (three are those of functionals that match molecular beams, one of them RPBE), the mean absolute error was 0.41 eV (46% of the mean size) in rev-vdW-DF2, 0.50 (55%) in r²SCAN+rVV10, 0.35 (39%) in optB88-vdW and 0.16 (18%) in RPBE. On average rev-vdW-DF2 put the 7 from the gas 0.56 eV (77%) too low, the 5 splittings on the surface 0.29 eV (31%) too low and the 3 recombinations 0.28 eV (22%) too high. In rev-vdW-DF2, 29 differences between them of over 0.2 eV (0.87 on average) were 58% off, and 86% had the right sign. So rev-vdW-DF2 missed our pass mark (0.2 eV and 25%, with differences under 50% off and 85% right in sign). RPBE met it. Trends between faces are barely tested. No measured case had a halogen, a precursor or a large ligand, or was on Mo or a silicide.", "Against 9 binding energies of H, O and small molecules on Ru, Rh and Ir, derived from measurements, the mean absolute error was 0.33 eV (29% of the mean size) in rev-vdW-DF2, 0.49 (43%) in r²SCAN+rVV10, 0.33 (29%) in optB88-vdW and 0.29 (25%) in RPBE. In rev-vdW-DF2, all of them were too strong. RPBE's error is mostly that of NH₃ and two alkanes, which it binds too weakly or not at all. In rev-vdW-DF2, 7 differences between them of over 0.2 eV (0.61 on average) were 25% off, and 100% had the right sign. So rev-vdW-DF2 missed our pass mark (0.2 eV and 25%, with differences under 50% off and 85% right in sign). Trends between faces are barely tested. No measured case had a halogen, a precursor or a large ligand, or was on Mo or a compound."], "this_network": {"fragments": 103, "steps": {"with a saddle": 143, "with no saddle on their lowest proposed path": 5, "with an estimated top": 4, "dropped, since a fragment of theirs falls apart by itself": 1}, "layers": 19}, "how_steps_are_given": "Each functional's list is the reaction energy and the barrier (electronic, in eV), and log10 of the rate constant per second at 200, 300 and 400 °C. All are for the bare face, and count from reactants that lie apart, so crowding changes them. A rate is the constant times each reactant's coverage, and a landing's is for one site at its dose's pressure. The bonds and the prefactor are rev-vdW-DF2's, and the prefactor goes with the electronic barrier at 300 °C. The lists of fastest steps rank only scissions, chosen transfers and desorption, and not additions or most other reverse steps, which may be faster.", "cycle": {"simulation": "rev-vdW-DF2's at 450 °C", "outcome": "self-limited growth, off the film's composition, with solid Si3N4 favoured", "its last cycle's balance for each Mo atom, to two figures, without traces but with side reactions, which an endless supply of gas can make huge": "Mo((CH3)3CN)2(N(CH3)2)2(g) + 2.7 SiCl4(g) + 1.9 H2(g) → MoSi2(s) + 2 CH3C(CH2)CH3(g) + 1.5 CH3NCH2(g) + 0.66 SiCl2(g) + HCN(g) + 0.73 N2(g) + 9.3 HCl(g)", "route": "One closed route along that cycle's net flows, for one unit of MoSi2. Others run beside it, so its net reaction needn't be the balance.", "net": {"reaction": "Mo((CH3)3CN)2(N(CH3)2)2(g) + 2 SiCl4(g) + 2 H2(g) → MoSi2(s) + 2 CH3C(CH2)CH3(g) + 2 CH3NCH2(g) + N2(g) + 8 HCl(g)", "electronic energy, and free energy at 200, 300 and 400 °C with each gas at 1 bar, in eV": {"rev-vdW-DF2": [8.47, 1.93, 0.73, -0.48], "r²SCAN+rVV10": [9.18, 2.64, 1.44, 0.23], "optB88-vdW": [9.2, 2.66, 1.45, 0.25], "RPBE": [6.71, 0.18, -1.03, -2.23]}, "agreement": "The functionals disagree on the sign at 300 °C, where they differ by up to 2.48 eV, or 213% of its mean size.", "by_other_methods": {"about": "Enthalpy at 298 K, partly from measurement. The gases and the solid's free atoms are in each method, in Gaussians, with rev-vdW-DF2's vibrations. The atoms condense by their elements' measured enthalpies of sublimation (CRC Handbook, 2000), and a compound forms from its elements in rev-vdW-DF2. It has no spin–orbit coupling, whose lowering of a heavy atom would put deposition further downhill. No rate or simulation uses it. Against the tabulated enthalpies of 12 reductions of gaseous halides and oxides by H₂, the mean absolute error was 0.46 eV (20% of the mean size) in ωB97M-V, 0.55 (23%) in ωB97M(2) and 0.35 (15%) in CCSD(T). So ωB97M-V missed our pass mark (0.5 eV and 15%). On the 26 reactions by which the slabs' methods were checked, the mean absolute error was 0.72 eV (21% of the mean size) in ωB97M-V, 0.85 (25%) in ωB97M(2) and 0.32 (9.4%) in CCSD(T). On the 3 that burn ligands, the mean absolute error was 1.68 eV (2.7% of the mean size) in ωB97M-V, 1.68 (2.7%) in ωB97M(2) and 0.32 (2.1%) in CCSD(T) (on the 1 that gave a value). No scored case had Rh or Ir.", "enthalpy_at_25_°C_eV": {"ωB97M-V": 6.36, "ωB97M(2)": 7.07}}}, "doses": [{"dose": "Mo((CH3)3CN)2(N(CH3)2)2", "sum": "Mo((CH3)3CN)2(N(CH3)2)2(g) + 2 Si* → MoSi2(s) + 2 CH3C(CH2)CH3(g) + 2 CH3NCH2(g) + 2 H2(g) + 2 N*", "steps": [{"step": "Mo((CH3)3CN)2(N(CH3)2)2(g) → Mo((CH3)3CN)2(N(CH3)2)2*", "rev-vdW-DF2": [-2.28, 0.0, 3.7, 3.6, 3.6], "r²SCAN+rVV10": [-2.6, 0.0, 3.7, 3.6, 3.6], "optB88-vdW": [-2.44, 0.0, 3.7, 3.6, 3.6], "RPBE": [0.24, 0.24, -9.9, -9.1, -8.6]}, {"step": "Mo((CH3)3CN)2(N(CH3)2)2* → Mo((CH3)3CN)2(N(CH3)2)* + N(CH3)2*", "note": "Its lowest proposed path had no saddle. Any further barrier is the height of a pose on that path over the lowest one.", "rev-vdW-DF2": [-1.38, 8.2, 8.9, 9.3], "r²SCAN+rVV10": [-1.34, 0.37, 8.4, 9.0, 9.4], "optB88-vdW": [-1.28, 0.41, 7.9, 8.6, 9.1], "RPBE": [-0.44, 0.77, 4.0, 5.4, 6.4], "log10_prefactor": 12.2}, {"step": "Mo((CH3)3CN)2(N(CH3)2)* → Mo((CH3)3CN)(N(CH3)2)* + (CH3)3CN*", "rev-vdW-DF2": [-1.6, 0.16, 11.6, 11.9, 12.0], "r²SCAN+rVV10": [-1.74, 0.05, 12.7, 12.7, 12.8], "optB88-vdW": [-1.46, 0.18, 11.4, 11.7, 11.9], "RPBE": [-0.98, 0.36, 9.4, 10.1, 10.5], "bonds_at_the_saddle": "Mo–N 2.74 Å", "log10_prefactor": 13.2}, {"step": "Mo((CH3)3CN)(N(CH3)2)* → Mo(N(CH3)2)* + (CH3)3CN*", "note": "Its lowest proposed path had no saddle. Any further barrier is the height of a pose on that path over the lowest one.", "rev-vdW-DF2": [-0.04, 0.42, 10.4, 11.4, 12.0], "r²SCAN+rVV10": [-0.02, 0.48, 9.7, 10.8, 11.5], "optB88-vdW": [-0.06, 0.33, 11.3, 12.1, 12.7], "RPBE": [-0.7, 0.0, 13.0, 13.1, 13.1], "log10_prefactor": 15.0}, {"step": "(CH3)3CN* → CH3C(CH2)(CH3)N* + H*", "times": "2", "rev-vdW-DF2": [0.05, 1.62, -3.8, -1.0, 0.9], "r²SCAN+rVV10": [0.02, 1.71, -4.8, -1.9, 0.2], "optB88-vdW": [0.08, 1.66, -4.3, -1.4, 0.6], "RPBE": [0.12, 1.77, -5.5, -2.4, -0.2], "bonds_at_the_saddle": "C–H 2.17 Å", "log10_prefactor": 13.2}, {"step": "CH3C(CH2)(CH3)N* → CH3C(CH2)CH3* + N*", "times": "2", "rev-vdW-DF2": [-0.22, 1.01, 3.7, 5.5, 6.8], "r²SCAN+rVV10": [-0.3, 1.05, 3.2, 5.1, 6.5], "optB88-vdW": [-0.25, 0.96, 4.3, 6.0, 7.2], "RPBE": [-0.5, 0.77, 6.2, 7.6, 8.6], "bonds_at_the_saddle": "C–N 2.49 Å", "log10_prefactor": 14.4}, {"step": "CH3C(CH2)CH3* → CH3C(CH2)CH3(g)", "times": "2", "rev-vdW-DF2": [1.36, 1.36, 4.0, 6.3, 8.0], "r²SCAN+rVV10": [1.5, 1.5, 2.5, 5.1, 7.0], "optB88-vdW": [1.37, 1.37, 3.9, 6.3, 7.9], "RPBE": [0.46, 0.46, 13.0, 13.1, 13.1], "log10_prefactor": 18.3}, {"step": "Mo(N(CH3)2)* → Mo(CH3NCH2)* + H*", "rev-vdW-DF2": [0.07, 0.8, 5.8, 7.0, 7.9], "r²SCAN+rVV10": [0.11, 0.89, 4.8, 6.2, 7.2], "optB88-vdW": [0.14, 0.87, 5.0, 6.4, 7.3], "RPBE": [0.66, 0.92, 4.5, 5.9, 7.0], "bonds_at_the_saddle": "C–H 1.66 Å", "log10_prefactor": 14.0}, {"step": "Mo(CH3NCH2)* → Mo* + CH3NCH2*", "rev-vdW-DF2": [0.02, 1.53, -2.9, -0.1, 1.8], "r²SCAN+rVV10": [-0.03, 1.6, -3.7, -0.8, 1.3], "optB88-vdW": [0.01, 1.54, -3.0, -0.2, 1.8], "RPBE": [0.03, 1.52, -2.9, -0.1, 1.9], "bonds_at_the_saddle": "Mo–N 3.74 Å", "log10_prefactor": 13.3}, {"step": "N(CH3)2* → CH3NCH2* + H*", "rev-vdW-DF2": [-0.28, 1.46, -1.0, 1.5, 3.2], "r²SCAN+rVV10": [-0.34, 1.46, -1.1, 1.4, 3.2], "optB88-vdW": [-0.23, 1.58, -2.3, 0.4, 2.3], "RPBE": [-0.11, 1.4, -0.4, 2.0, 3.7], "bonds_at_the_saddle": "C–H 1.42 Å", "log10_prefactor": 14.3}, {"step": "CH3NCH2* → CH3NCH2(g)", "times": "2", "rev-vdW-DF2": [2.3, 2.3, -5.1, -1.0, 1.9], "r²SCAN+rVV10": [2.45, 2.45, -6.7, -2.4, 0.7], "optB88-vdW": [2.28, 2.28, -4.9, -0.9, 2.0], "RPBE": [1.19, 1.19, 6.8, 8.8, 10.2], "log10_prefactor": 19.2}, {"step": "2 H* → H2*", "times": "2", "note": "Its top is the highest of several saddles.", "rev-vdW-DF2": [1.01, 1.18, 2.1, 4.3, 6.0], "r²SCAN+rVV10": [1.17, 1.29, 0.9, 3.4, 5.2], "optB88-vdW": [0.96, 1.14, 2.5, 4.7, 6.3], "RPBE": [0.86, 1.11, 2.8, 5.0, 6.5], "bonds_at_the_saddle": "H–H 0.76 Å", "log10_prefactor": 14.8}, {"step": "H2* → H2(g)", "times": "2", "rev-vdW-DF2": [0.06, 0.06, 11.4, 11.4, 11.3], "r²SCAN+rVV10": [0.05, 0.05, 11.5, 11.4, 11.4], "optB88-vdW": [0.07, 0.07, 11.3, 11.2, 11.2], "RPBE": [-0.01, 0.0, 12.2, 12.0, 11.8], "log10_prefactor": 11.9}, {"step": "Mo* → Mo(s)", "reaction_energy_eV": {"rev-vdW-DF2": -1.62, "r²SCAN+rVV10": -1.6, "optB88-vdW": -1.6, "RPBE": -1.41}}, {"step": "1/2 Mo(s) + Si* → 1/2 MoSi2(s)", "times": "2", "reaction_energy_eV": {"rev-vdW-DF2": -0.9, "r²SCAN+rVV10": -0.98, "optB88-vdW": -0.83, "RPBE": -0.88}}]}, {"dose": "SiCl4", "sum": "2 SiCl4(g) + 2 N* → N2(g) + 8 Cl* + 2 Si*", "steps": [{"step": "SiCl4(g) → SiCl4*", "times": "2", "rev-vdW-DF2": [-0.4, 0.0, 4.8, 4.8, 4.7], "r²SCAN+rVV10": [-0.43, 0.0, 4.8, 4.8, 4.7], "optB88-vdW": [-0.51, 0.0, 4.8, 4.8, 4.7], "RPBE": [0.22, 0.22, -0.9, -0.2, 0.3]}, {"step": "SiCl4* → SiCl3* + Cl*", "times": "2", "rev-vdW-DF2": [-1.62, 0.53, 6.7, 7.7, 8.4], "r²SCAN+rVV10": [-1.55, 0.66, 5.3, 6.6, 7.4], "optB88-vdW": [-1.54, 0.58, 6.2, 7.2, 8.0], "RPBE": [-0.87, 0.86, 3.2, 4.8, 5.9], "bonds_at_the_saddle": "Si–Cl 2.23 Å", "log10_prefactor": 12.3}, {"step": "SiCl3* → SiCl2* + Cl*", "times": "2", "rev-vdW-DF2": [-0.82, 0.31, 9.6, 10.2, 10.6], "r²SCAN+rVV10": [-0.86, 0.33, 9.4, 10.0, 10.5], "optB88-vdW": [-0.83, 0.32, 9.5, 10.1, 10.5], "RPBE": [-0.8, 0.19, 10.9, 11.2, 11.5], "bonds_at_the_saddle": "Si–Cl 2.43 Å", "log10_prefactor": 12.9}, {"step": "SiCl2* → SiCl* + Cl*", "times": "2", "rev-vdW-DF2": [-0.33, 0.77, 4.4, 5.8, 6.8], "r²SCAN+rVV10": [-0.36, 0.87, 3.3, 4.9, 6.1], "optB88-vdW": [-0.3, 0.8, 4.1, 5.6, 6.6], "RPBE": [-0.22, 0.88, 3.2, 4.8, 6.0], "bonds_at_the_saddle": "Si–Cl 3.04 Å", "log10_prefactor": 12.6}, {"step": "SiCl* → Cl* + Si*", "times": "2", "rev-vdW-DF2": [-0.14, 0.93, 2.8, 4.6, 5.8], "r²SCAN+rVV10": [-0.13, 1.09, 1.2, 3.2, 4.6], "optB88-vdW": [-0.09, 0.94, 2.7, 4.5, 5.7], "RPBE": [0.01, 0.93, 2.9, 4.6, 5.8], "bonds_at_the_saddle": "Si–Cl 2.17 Å", "log10_prefactor": 12.8}, {"step": "2 N* → N2*", "rev-vdW-DF2": [1.48, 2.74, -15.2, -10.2, -6.6], "r²SCAN+rVV10": [1.63, 2.97, -17.7, -12.2, -8.3], "optB88-vdW": [1.47, 2.83, -16.1, -10.9, -7.3], "RPBE": [1.05, 2.72, -14.9, -9.9, -6.4], "bonds_at_the_saddle": "N–N 1.69 Å", "log10_prefactor": 13.9}, {"step": "N2* → N2(g)", "rev-vdW-DF2": [0.49, 0.49, 10.9, 11.6, 12.2], "r²SCAN+rVV10": [0.5, 0.5, 10.7, 11.5, 12.0], "optB88-vdW": [0.5, 0.5, 10.8, 11.6, 12.1], "RPBE": [0.05, 0.05, 13.0, 13.1, 13.1], "log10_prefactor": 15.9}]}, {"dose": "H2", "sum": "4 H2(g) + 8 Cl* → 8 HCl(g)", "steps": [{"step": "H2(g) → H2*", "times": "4", "rev-vdW-DF2": [-0.06, 0.0, 5.8, 5.7, 5.7], "r²SCAN+rVV10": [-0.05, 0.0, 5.8, 5.7, 5.7], "optB88-vdW": [-0.07, 0.0, 5.8, 5.7, 5.7], "RPBE": [0.01, 0.01, 5.8, 5.7, 5.7]}, {"step": "H2* → 2 H*", "times": "4", "note": "Its top is the highest of several saddles.", "rev-vdW-DF2": [-1.01, 0.17, 9.3, 9.6, 9.8], "r²SCAN+rVV10": [-1.17, 0.12, 9.8, 10.1, 10.2], "optB88-vdW": [-0.96, 0.18, 9.2, 9.5, 9.8], "RPBE": [-0.86, 0.25, 8.5, 8.9, 9.2], "bonds_at_the_saddle": "H–H 0.76 Å", "log10_prefactor": 11.1}, {"step": "Cl* + H* → HCl*", "times": "8", "rev-vdW-DF2": [1.91, 1.99, -6.9, -3.3, -0.7], "r²SCAN+rVV10": [2.05, 2.12, -8.4, -4.5, -1.8], "optB88-vdW": [1.91, 2.0, -7.1, -3.5, -0.9], "RPBE": [1.59, 1.82, -5.1, -1.8, 0.5], "bonds_at_the_saddle": "Cl–H 1.41 Å", "log10_prefactor": 14.2}, {"step": "HCl* → HCl(g)", "times": "8", "rev-vdW-DF2": [0.24, 0.24, 11.7, 12.0, 12.2], "r²SCAN+rVV10": [0.24, 0.24, 11.7, 12.0, 12.2], "optB88-vdW": [0.28, 0.28, 11.3, 11.7, 11.9], "RPBE": [-0.02, 0.0, 13.0, 13.1, 13.1], "log10_prefactor": 14.1}]}]}, "competing_reactions": {"fastest_steps_of_each_reactant_and_ligand": {"Mo((CH3)3CN)2(N(CH3)2)2*": [{"step": "Mo((CH3)3CN)2(N(CH3)2)2* → Mo((CH3)3CN)2(N(CH3)2)* + N(CH3)2*", "values": "as above"}, {"step": "Mo((CH3)3CN)2(N(CH3)2)2* → Mo(CH3C(CH2)(CH3)N)((CH3)3CN)(N(CH3)2)2* + H*", "rev-vdW-DF2": [-0.4, 1.08, 2.3, 4.1, 5.3], "r²SCAN+rVV10": [-0.46, 1.14, 1.6, 3.5, 4.8], "optB88-vdW": [-0.18, 1.17, 1.3, 3.2, 4.6], "RPBE": [1.19, 1.46, -1.7, 0.7, 2.4], "bonds_at_the_saddle": "C–H 1.58 Å", "log10_prefactor": 13.5}, {"step": "Mo((CH3)3CN)2(N(CH3)2)2* → Mo((CH3)3CN)2(N(CH3)2)2(g)", "rev-vdW-DF2": [2.28, 2.28, -0.3, 3.7, 6.4], "r²SCAN+rVV10": [2.6, 2.6, -3.8, 0.8, 4.0], "optB88-vdW": [2.44, 2.44, -2.0, 2.3, 5.3], "RPBE": [-0.24, 0.0, 13.0, 13.1, 13.1], "log10_prefactor": 23.7}], "SiCl4*": [{"step": "SiCl4* → SiCl4(g)", "rev-vdW-DF2": [0.4, 0.4, 12.0, 12.6, 12.9], "r²SCAN+rVV10": [0.43, 0.43, 11.8, 12.3, 12.7], "optB88-vdW": [0.51, 0.51, 10.8, 11.6, 12.1], "RPBE": [-0.22, 0.0, 13.0, 13.1, 13.1], "log10_prefactor": 16.1}, {"step": "SiCl4* → SiCl3* + Cl*", "values": "as above"}], "H2*": [{"step": "H2* → H2(g)", "values": "as above"}, {"step": "H2* → 2 H*", "values": "as above"}], "(CH3)3CN*": [{"step": "(CH3)3CN* → CH3C(CH2)(CH3)N* + H*", "values": "as above"}], "N(CH3)2*": [{"step": "N(CH3)2* → CH3NCH2* + H*", "values": "as above"}]}, "the_precursor_alone": {"about": "One dose and purge of the precursor on the clean face at 400 °C, in rev-vdW-DF2's simulation.", "gases_given_off_less_taken_up_per_nm2": {"H2(g)": 30, "HCN(g)": 16, "CH3C(CH2)CH3(g)": 15, "Mo((CH3)3CN)2(N(CH3)2)2(g)": -7.5, "CH3NCH2(g)": 5.6, "C2H2(g)": 0.0096}, "left_on_each_nm2": {"N*": 7.5, "CCC*": 0.71, "CN*": 0.2}, "one_of_its_routes": "1/4 Mo5Si3(s) + Mo((CH3)3CN)2(N(CH3)2)2(g) → 3/4 Mo3Si(s) + 2 CH3C(CH2)CH3(g) + 2 CH3NCH2(g) + 2 H2(g) + 2 N*", "steps": [{"step": "Mo((CH3)3CN)2(N(CH3)2)2(g) → Mo((CH3)3CN)2(N(CH3)2)2*", "values": "as above"}, {"step": "Mo((CH3)3CN)2(N(CH3)2)2* → Mo((CH3)3CN)2(N(CH3)2)* + N(CH3)2*", "values": "as above"}, {"step": "Mo((CH3)3CN)2(N(CH3)2)* → Mo((CH3)3CN)(N(CH3)2)* + (CH3)3CN*", "values": "as above"}, {"step": "Mo((CH3)3CN)(N(CH3)2)* → Mo(N(CH3)2)* + (CH3)3CN*", "values": "as above"}, {"step": "(CH3)3CN* → CH3C(CH2)(CH3)N* + H*", "times": "2", "values": "as above"}, {"step": "CH3C(CH2)(CH3)N* → CH3C(CH2)CH3* + N*", "times": "2", "values": "as above"}, {"step": "CH3C(CH2)CH3* → CH3C(CH2)CH3(g)", "times": "2", "values": "as above"}, {"step": "Mo(N(CH3)2)* → Mo(CH3NCH2)* + H*", "values": "as above"}, {"step": "Mo(CH3NCH2)* → Mo* + CH3NCH2*", "values": "as above"}, {"step": "Mo* → Mo(s)", "values": "as above"}, {"step": "Mo(N(CH3)2)* + N(CH3)2* → Mo(N(CH3)2)2*", "rev-vdW-DF2": [0.45, 0.98, 2.9, 4.7, 6.0], "r²SCAN+rVV10": [0.46, 1.01, 2.6, 4.5, 5.8], "optB88-vdW": [0.49, 0.96, 3.2, 5.0, 6.2], "RPBE": [0.73, 0.85, 4.4, 5.9, 7.0], "bonds_at_the_saddle": "Mo–N 3.44 Å", "log10_prefactor": 13.4}, {"step": "Mo(N(CH3)2)2* → Mo(CH3NCH2)(N(CH3)2)* + H*", "rev-vdW-DF2": [-0.5, 0.58, 7.9, 8.8, 9.4], "r²SCAN+rVV10": [-0.48, 0.65, 7.2, 8.2, 8.9], "optB88-vdW": [-0.49, 0.64, 7.3, 8.3, 9.0], "RPBE": [-0.46, 0.64, 7.3, 8.3, 9.0], "bonds_at_the_saddle": "C–H 1.59 Å", "log10_prefactor": 13.9}, {"step": "Mo(CH3NCH2)(N(CH3)2)* → Mo(N(CH3)2)* + CH3NCH2*", "rev-vdW-DF2": [-0.23, 2.5, 4.4, 5.7], "r²SCAN+rVV10": [-0.32, 1.04, 2.2, 4.1, 5.5], "optB88-vdW": [-0.23, 1.03, 2.3, 4.2, 5.6], "RPBE": [0.97, 2.9, 4.8, 6.0], "bonds_at_the_saddle": "Mo–N 2.66 Å", "log10_prefactor": 13.3}, {"step": "CH3NCH2* → CH3NCH2(g)", "times": "2", "values": "as above"}, {"step": "2 H* → H2*", "times": "2", "values": "as above"}, {"step": "H2* → H2(g)", "times": "2", "values": "as above"}, {"step": "3/4 Mo5Si3(s) → 5/4 Mo3Si(s) + Si*", "times": "3/5", "reaction_energy_eV": {"rev-vdW-DF2": 0.93, "r²SCAN+rVV10": 1.01, "optB88-vdW": 0.9, "RPBE": 0.94}}, {"step": "5/3 Mo(s) + Si* → 1/3 Mo5Si3(s)", "times": "3/5", "reaction_energy_eV": {"rev-vdW-DF2": -1.21, "r²SCAN+rVV10": -1.34, "optB88-vdW": -1.14, "RPBE": -1.21}}]}, "by_thermodynamics": {"about": "Each reactant's most favourable overall reaction by itself or with the film, whatever its rate, among the calculated solids and this network's gases, by rev-vdW-DF2's free energy at 300 °C.", "Mo((CH3)3CN)2(N(CH3)2)2": {"reaction": "19/7 Mo5Si3(s) + Mo((CH3)3CN)2(N(CH3)2)2(g) → 18/7 MoSi2(s) + Si3N4(s) + 12 MoC(s) + 15 H2(g)", "electronic energy, and free energy at 200, 300 and 400 °C with each gas at 1 bar, in eV": {"rev-vdW-DF2": [-3.82, -13.99, -15.39, -16.83], "r²SCAN+rVV10": [-2.81, -12.99, -14.38, -15.83], "optB88-vdW": [-3.96, -14.14, -15.53, -16.98], "RPBE": [1.77, -8.41, -9.8, -11.25]}, "agreement": "The functionals agree on the sign at 300 °C, where they differ by up to 5.73 eV, or 42% of its mean size."}, "SiCl4": "none", "H2": "none"}, "decomposition_in_the_gas": {"method": "Single points in Gaussian bases in our DFT code, on PBE0-D3(BJ) structures, for the single steps that a search with the learned potential OrbMol-v2 found likeliest. Saddles have transition-state theory's rates, and bonds that break without one a ceiling, from rejoining at every collision. The rates are for 10 Pa of the vapour in 100 Pa of N2, and are forward ones alone, so less is lost where the products rejoin. Surfaces, chains and routes of several steps aren't counted, and can be far faster. Against 5 measured rates of silanes' and aluminium alkyls' eliminations at high pressure, the rates were off by a mean factor of 18.1 in ωB97M-V, 19.8 in PBE0-D3(BJ) and 86.0 in r²SCAN-D4. As free-energy barriers, in ωB97M-V, 8 differences between them of over 0.2 eV (0.68 on average) were 29% off, and 100% had the right sign. So ωB97M-V missed our pass mark (tenfold, with differences under 50% off and 85% right in sign). No transition metal's rate was checked, nor the slowing at low pressure. These rates aren't in the simulation.", "Mo((CH3)3CN)2(N(CH3)2)2": {"fastest_at_400_°C": "Mo((CH3)3CN)2(N(CH3)2)2 → Mo(CH3C(CH3)N)((CH3)3CN)(N(CH3)2)2 + CH3", "log10 of a ceiling on the calculated channels' forward rate per second at 200, 300 and 400 °C": {"ωB97M-V": [-6.4, -2.9, 0.1], "PBE0-D3(BJ)": [-5.2, -2.0, 0.5], "r²SCAN-D4": [-5.2, -1.6, 1.5], "ωB97M(2)": [-6.3, -3.0, -0.6]}}, "SiCl4": {"fastest_at_400_°C": "SiCl4 → SiCl3 + Cl", "log10 of a ceiling on the calculated channels' forward rate per second at 200, 300 and 400 °C": {"ωB97M-V": [-33.7, -25.2, -19.3], "PBE0-D3(BJ)": [-31.8, -23.6, -18.0], "r²SCAN-D4": [-31.6, -23.5, -17.9], "ωB97M(2)": [-33.3, -24.9, -19.1], "CCSD(T)": [-32.7, -24.4, -18.6]}}, "H2": {"fastest_at_400_°C": "H2 → 2 H", "log10 of a ceiling on the calculated channels' forward rate per second at 200, 300 and 400 °C": {"ωB97M-V": [-39.8, -31.6, -25.8], "PBE0-D3(BJ)": [-38.0, -30.1, -24.5], "r²SCAN-D4": [-39.4, -31.3, -25.6], "ωB97M(2)": [-39.8, -31.6, -25.8], "CCSD(T)": [-40.2, -31.9, -26.1]}}}}, "simulated_growth": {"about": "Simulated every 25 °C. Growth is the metal's atoms a nm² in the last cycle, and counts from 0.15. It's unlimited, as in chemical vapour deposition, if it's over 30 or if a dose of the precursor by itself still deposits over a quarter as much after 200 to 1,900 s of it, on the shared steps, which lack any traps or routes that this cycle's add. That deposit may then still be changing, by tenfold or more. What one reactant deposits otherwise is named at about that share, and etching is a net loss of the metal. Such rates assume an endless supply of gas. Self-limited growth needn't be saturated, since the cycle may clear the residues that stop a reactant by itself. A window is where growth is self-limited, the metal's share of the deposit is within 9 at.% of the film's, the precursor doesn't go on depositing with its residues, and no foreign solid is named. One is named only if it's favoured at the end of every dose (in unlimited growth, of the precursor's), among the elements and the incomplete set of compounds, nearly all binary, that were calculated. The face also has to hold over one atom a nm² of each of its foreign elements, even if only in whole ligands, so a solid may be favoured within a window too. Of several, the one that gains most for each of its atoms is named, though another may be more stable. All four functionals put every checked deposition from a halide, a carbonyl or RuO4 too far uphill, by about half of its enthalpy's mean size, so a lack of growth, or etching, may be false even where they agree.", "doubt": "Any metal from the precursor by itself grows at this compound face's rates, though it would soon cover the face, so such growth may be false. The precursor's carbon has no sink in the model's main runs, so any that stays shuts the face, and limits the growth by assumption. A lack of deposition by the precursor alone, or a window's upper end, is therefore no sign that it's stable. In the other limit, if its carbon can also become graphite with no barrier, which may be too easy, the precursor alone first goes on depositing at 475 °C in rev-vdW-DF2. Only bare C atoms and chains become graphite, so any other fragments can jam the face, and delay that by over 100 K. Near or below the simulated amounts of N*, DFT's layers rebuild the face or react, so their saturation is unsure, and a real face may go on reacting.", "rev-vdW-DF2": {"outcomes": {"50 °C": "no growth of Mo5Si3, with solid Si3N4 favoured", "75 to 150 °C": "no growth of Mo5Si3, with solid C favoured", "175 °C": "no growth of Mo5Si3, with solid Si3N4 favoured", "200 °C": "no growth of Mo5Si3, with solid C favoured", "225 to 425 °C": "no growth of Mo5Si3, with solid Si3N4 favoured", "450 °C": "self-limited growth, off the film's composition, with solid Si3N4 favoured", "475 °C": "self-limited growth, with solid Si3N4 favoured", "500 to 525 °C": "self-limited growth, off the film's composition, with solid MoN favoured", "550 °C": "self-limited growth, off the film's composition, with solid Mo2N favoured", "575 to 650 °C": "unlimited growth, off the film's composition, with solid C favoured"}, "°C": [100, 150, 200, 250, 300, 350, 400], "Mo in a cycle": [0, 0, 0.015, 0, 0, 0, 0.015], "Si in a cycle": [0, 0, 0, 0, 0.0068, 0.037, 0.03], "Mo from the precursor alone, with no sink for its carbon": [0, 0, 0, 0.012, 0.012, 0, 0], "Mo from the precursor alone, if its residues can form solids, and its carbon graphite, with no barrier": [0, 0, 0, 0.018, 0.01, 0, 0], "still_changing_in_the_last_cycle": "225 to 275 and 400 °C", "earlier_cycles_that_did_grow_where_the_last_doesn't,_if_ten_or_more": {"225 °C": 16, "250 °C": 23, "275 °C": 25, "300 °C": 21, "325 °C": 17, "350 °C": 12}, "C left in broken ligands by its first dose": [1.6, 0.53, 1.6, 2.5, 1.6, 1.6, 2.3], "at_400_°C_where_the_cycles_give_no_growth": {"left_on_each_nm2": {"N*": 15, "Si*": 2.5, "Cl*": 1.3}, "most_limiting_step": "2 N* → N2*, in the dose and purge of H2. Its barrier on the bare face is 2.74 eV. Made ten times faster both ways, it raises the growth a few cycles later from 0.015 to 0.11, the most of 29 tried that pile up no residue. Over the last 20 of 200 more cycles the mean growth is 0.11 with that haste, and 0.015 without."}}, "r²SCAN+rVV10": {"outcomes": {"50 to 500 °C": "no growth of Mo5Si3, with solid Si3N4 favoured", "525 to 625 °C": "self-limited growth, off the film's composition, with solid Si3N4 favoured", "650 °C": "unlimited growth, off the film's composition, with solid C favoured"}, "°C": [100, 150, 200, 250, 300, 350, 400], "Mo in a cycle": [0, 0, 0, 0.032, 0, 0, 0], "Si in a cycle": [0, 0, 0, 0, 0, 0.0098, 0.061], "Mo from the precursor alone, with no sink for its carbon": [0, 0, 0, 0, 0.014, 0, 0], "Mo from the precursor alone, if its residues can form solids, and its carbon graphite, with no barrier": [0, 0, 0, 0, 0.021, 0.018, 0], "still_changing_in_the_last_cycle": "275 and 425 °C", "earlier_cycles_that_did_grow_where_the_last_doesn't,_if_ten_or_more": {"275 °C": 21, "300 °C": 20, "325 °C": 16, "350 °C": 14, "375 °C": 11}, "C left in broken ligands by its first dose": [1.5, 0.083, 0.22, 1.0, 1.1, 1.7, 1.5], "at_400_°C_where_the_cycles_give_no_growth": {"left_on_each_nm2": {"N*": 15, "Cl*": 2.8}, "most_limiting_step": "2 N* → N2*, in the dose and purge of H2. Its barrier on the bare face is 2.97 eV. Made ten times faster both ways, it raises the growth a few cycles later from 0.00054 to 0.004, the most of 22 tried that pile up no residue. Over the last 20 of 200 more cycles the mean growth is 0.0042 with that haste, and 0.00054 without."}}, "optB88-vdW": {"outcomes": {"50 °C": "no growth of Mo5Si3, with solid Si3N4 favoured", "75 to 150 °C": "no growth of Mo5Si3, with solid C favoured", "175 °C": "no growth of Mo5Si3, with solid Si3N4 favoured", "200 °C": "no growth of Mo5Si3, with solid C favoured", "225 °C": "no growth of Mo5Si3, with solid Si3N4 favoured", "250 °C": "no growth of Mo5Si3, with solid C favoured", "275 to 475 °C": "no growth of Mo5Si3, with solid Si3N4 favoured", "500 °C": "self-limited growth, off the film's composition, with solid Si3N4 favoured", "525 °C": "self-limited growth, with solid Si3N4 favoured; the precursor by itself deposits more if its residues can form MoN", "550 °C": "self-limited growth, off the film's composition, with solid Si3N4 favoured; the precursor by itself deposits more if its residues can form MoN", "575 °C": "self-limited growth, off the film's composition, with solid Si3N4 favoured", "600 °C": "unlimited growth, off the film's composition, with solid Si3N4 favoured", "625 to 650 °C": "unlimited growth, off the film's composition, with solid C favoured"}, "°C": [100, 150, 200, 250, 300, 350, 400], "Mo in a cycle": [0, 0, 0.026, 0.014, 0, 0, 0], "Si in a cycle": [0, 0, 0, 0, 0.0054, 0.027, 0.033], "Mo from the precursor alone, with no sink for its carbon": [0, 0, 0, 0.026, 0.028, 0, 0], "Mo from the precursor alone, if its residues can form solids, and its carbon graphite, with no barrier": [0, 0, 0, 0.02, 0.023, 0, 0], "still_changing_in_the_last_cycle": "225 to 275 and 400 °C", "earlier_cycles_that_did_grow_where_the_last_doesn't,_if_ten_or_more": {"225 °C": 12, "275 °C": 16, "300 °C": 15, "325 °C": 14, "350 °C": 12}, "C left in broken ligands by its first dose": [1.4, 0.45, 0.97, 1.6, 1.2, 0.98, 0.98], "at_400_°C_where_the_cycles_give_no_growth": {"left_on_each_nm2": {"N*": 15, "Cl*": 2.3, "Si*": 0.55}, "most_limiting_step": "2 N* → N2*, in the dose and purge of H2. Its barrier on the bare face is 2.83 eV. Made ten times faster both ways, it raises the growth a few cycles later from 0.0018 to 0.014, the most of 20 tried that pile up no residue. Over the last 20 of 200 more cycles the mean growth is 0.015 with that haste, and 0.0018 without."}}, "RPBE": {"outcomes": {"50 to 650 °C": "no growth of Mo5Si3"}, "°C": [100, 150, 200, 250, 300, 350, 400], "Mo in a cycle": [0, 0, 0, 0, 0, 0, 0], "Si in a cycle": [0, 0, 0, 0, 0, 0, 0], "Mo from the precursor alone, with no sink for its carbon": [0, 0, 0, 0, 0, 0, 0], "Mo from the precursor alone, if its residues can form solids, and its carbon graphite, with no barrier": [0, 0, 0, 0, 0, 0, 0], "C left in broken ligands by its first dose": [0, 0, 0, 0, 0, 0, 0], "at_400_°C_where_the_cycles_give_no_growth": {"left_on_each_nm2": {}, "most_limiting_step": "SiCl4* → SiCl3* + Cl*, in the dose and purge of SiCl4. Its barrier on the bare face is 0.86 eV. Made ten times faster both ways, it raises the growth a few cycles later from 1.2e-08 to 1.2e-07, the most of 12 tried that pile up no residue. Over the last 20 of 200 more cycles the mean growth is 9.2e-08 with that haste, and 1.1e-08 without."}}, "rev-vdW-DF2, if every adsorbate crowds every other": {"50 °C": "no growth of Mo5Si3", "75 to 425 °C": "no growth of Mo5Si3, with solid Si3N4 favoured", "450 °C": "no growth of Mo5Si3, with solid MoN favoured", "475 to 550 °C": "self-limited growth, off the film's composition, with solid MoN favoured; the precursor by itself deposits more if its residues can form MoN", "575 °C": "unlimited growth, off the film's composition, with solid MoN favoured; the precursor by itself deposits more if its residues can form MoN", "600 to 650 °C": "unlimited growth, off the film's composition, with solid MoN favoured"}, "rev-vdW-DF2, if a metal atom can join or leave the film with one halogen, as at a kink": {"50 °C": "no growth of Mo5Si3, with solid Si3N4 favoured", "75 to 150 °C": "no growth of Mo5Si3, with solid C favoured", "175 °C": "no growth of Mo5Si3, with solid Si3N4 favoured", "200 °C": "no growth of Mo5Si3, with solid C favoured", "225 to 425 °C": "no growth of Mo5Si3, with solid Si3N4 favoured", "450 °C": "self-limited growth, off the film's composition, with solid Si3N4 favoured", "475 °C": "self-limited growth, with solid Si3N4 favoured", "500 to 525 °C": "self-limited growth, off the film's composition, with solid MoN favoured", "550 °C": "self-limited growth, off the film's composition, with solid Mo2N favoured", "575 to 650 °C": "unlimited growth, off the film's composition, with solid C favoured"}}, "one_simulated_cycle": {"about": "Cycle 100 of rev-vdW-DF2's simulation at 450 °C, on each nm². Only the largest amounts are given.", "doses": [{"dose": "Mo((CH3)3CN)2(N(CH3)2)2", "gases_given_off_less_taken_up": {"H2(g)": 0.58, "CH3C(CH2)CH3(g)": 0.42, "CH3NCH2(g)": 0.31, "Mo((CH3)3CN)2(N(CH3)2)2(g)": -0.21, "HCN(g)": 0.21, "N2(g)": 0.027}, "left_after_its_purge": {"N*": 15, "Cl*": 0.65, "Si*": 0.43}, "change_in_solids": {"MoSi2(s)": 0.19}}, {"dose": "SiCl4", "gases_given_off_less_taken_up": {"SiCl4(g)": -0.56, "SiCl2(g)": 0.14, "N2(g)": 0.055}, "left_after_its_purge": {"N*": 15, "Cl*": 2.6, "Si*": 0.81}, "change_in_solids": {"MoSi2(s)": 0.022}}, {"dose": "H2", "gases_given_off_less_taken_up": {"HCl(g)": 1.9, "H2(g)": -0.99, "N2(g)": 0.071, "NH3(g)": 0.006, "HCN(g)": 0.0052}, "left_after_its_purge": {"N*": 15, "Si*": 0.82, "Cl*": 0.65}, "change_in_solids": {}}]}, "simulated_window_up_to_400_°C": {"rev-vdW-DF2": "none", "r²SCAN+rVV10": "none", "optB88-vdW": "none", "RPBE": "none", "agreement": "No functional has one.", "rev-vdW-DF2, if every adsorbate crowds every other": "none", "rev-vdW-DF2, if a metal atom can join or leave the film with one halogen, as at a kink": "none"}}